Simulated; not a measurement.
{"formula": "Th2Fe2Si2C", "space_group": "C2/m", "property": "relaxed structure and formation energy", "method": {"name": "r²SCAN", "program": "our DFT code", "known_error": "On magnetic metals in our tests, it missed measured formation enthalpies by 0.08 eV per atom and volumes by 2% on average. Its competing phases and elements may have used any of our builds. Put on one zero, their energies agreed within 0.13 meV per atom in nine of ten, but about one magnetic run in fifty ended in another state."}, "notes": ["A learned potential took the relaxation's first steps, and DFT finished it. No distortion of lower symmetry was looked for, except any that an order of spins or orbitals brings, so the crystal may be unstable against one.", "The values with spin–orbit coupling rest on a further run, with no atom moved and the spins started along c. All the others leave it out. In our tests on ThN and ThTe, the coupling raised the formation energy by 0.01 eV per atom in our DFT code, but by 0.06 and 0.03 in VASP.", "The hull is built from a list of measured and predicted phases of these elements, in the same method. Most of those were relaxed by a learned potential and then loosely by DFT, which in a few left the potential's cell as it was.", "In our tests the cohesive energies of 22 transition metals missed by 0.4 eV per atom on average, and a compound carries its elements' errors in proportion.", "In our tests the cohesive energies of Th to Cm missed by up to 1 eV per atom.", "The states at the Fermi level are averaged over about 0.1 eV.", "Our list of phases has no other structure of this formula, so none was compared.", "The relaxed crystal is itself among the listed phases, one from the Materials Project.", "r²SCAN puts the magnetic metals Cr, Fe and Co too low in energy beside many of their compounds, so one that has been made can seem unstable, most of all where that element is among its competing phases. In our tests, the formation energies of CoSb, Co₂P, Zr₂Co, HfCo₂, FeGe, FeSi and Cr₃Si lay about 0.1 to 0.2 eV per atom above measured ones, but those of Pt's alloys with Cr or Fe (CrPt₃, FePt, FePt₃ and Fe₃Pt) lay about as far below.", "Thorium has no stable isotope, so this crystal is radioactive.", "r²SCAN can give a metal moments that are too large, or that the real one lacks, and can choose the wrong order."], "caution": "Some of these results are doubtful; see the notes after them.", "structure": {"cell": {"a": 11.032, "b": 4.022, "c": 7.077, "beta": 129.65}, "sites": [["Th", "4i", 0.4439, 0, 0.7041], ["Fe", "4i", 0.1948, 0, 0.0835], ["Si", "4i", 0.1711, 0, 0.7236], ["C", "2a", 0, 0, 0]], "relaxed_in": "r²SCAN", "before_relaxation": {"source": "a calculated one from the Materials Project", "space_group": "C2/m", "cell": {"a": 10.905, "b": 3.994, "c": 7.057, "beta": 130}, "sites": [["Th", "4i", 0.4407, 0, 0.7017], ["Fe", "4i", 0.1939, 0, 0.0771], ["Si", "4i", 0.1721, 0, 0.7248], ["C", "2a", 0, 0, 0]]}}, "values": {"formation_energy_eV_per_atom": -0.539, "energy_above_hull_meV_per_atom": 0, "cohesive_energy_eV_per_atom": 5.99, "band_gap_eV": 0.0, "states_at_fermi_level_per_eV_per_atom": 0.54, "unenhanced_sommerfeld_coefficient_mJ_per_K2_per_mol_of_atoms": 1.26, "density_g_per_cm3": 8.85, "volume_Å3_per_atom": 17.27, "magnetic_order": "antiferromagnetic", "kind_of_order_is_decided_in_this_method": true, "net_moment_μB_per_formula_unit": 0.0, "formation_energy_with_spin_orbit_eV_per_atom": -0.545, "band_gap_with_spin_orbit_eV": 0.0, "states_at_fermi_level_with_spin_orbit_per_eV_per_atom": 0.54, "dimensions_of_bonding": 3, "is_polar": false, "nearest_neighbours_Å": {"Fe–C": 1.83, "Fe–Si": 2.35, "Th–C": 2.68}, "neighbours": {"Th": "2 C at 2.68 Å (97° apart), 6 Fe at 3.07 to 3.40 Å, 5 Si (1 at 3.10 and 4 at 3.15 Å) and 4 Th (1 at 3.53, 1 at 3.80 and 2 at 3.86 Å) [1 more Si at 3.53 Å]", "Fe": "1 C at 1.83 Å, 3 Si (2 at 2.35 and 1 at 2.39 Å), 2 Fe at 2.96 Å and 6 Th at 3.07 to 3.40 Å", "Si": "3 Fe (2 at 2.35 and 1 at 2.39 Å), 1 Si at 3.00 Å and 5 Th (1 at 3.10 and 4 at 3.15 Å) [1 more Th at 3.53 Å]", "C": "2 Fe at 1.83 Å (180° apart) and 4 Th at 2.68 Å [CFe₂Th₄ octahedron, angles 83 to 97°]"}, "lowest_mixture_of_other_formulas": [{"formula": "ThFe2SiC", "space_group": "Cmcm", "share_of_atoms": 0.621, "formation_energy_eV_per_atom": -0.427, "structure_is_from": "the Materials Project"}, {"formula": "Th20Si16C3", "space_group": "P6/mmm", "share_of_atoms": 0.242, "formation_energy_eV_per_atom": -0.687, "structure_is_by_analogy": true}, {"formula": "Th2FeSi3", "space_group": "P6/mmm", "share_of_atoms": 0.074, "formation_energy_eV_per_atom": -0.674, "structure_is_by_analogy": true}, {"formula": "ThFe2Si2", "space_group": "I4/mmm", "share_of_atoms": 0.062, "formation_energy_eV_per_atom": -0.541, "structure_is_from": "the Materials Project"}], "energy_above_that_mixture_meV_per_atom": -24}, "notes_on_the_results": {"notes": ["The formation energy is relative to fcc Th, ferromagnetic bcc Fe, diamond Si and graphite.", "In its magnetic order, a distortion strains the crystal by up to 0.3% and shifts atoms by up to 0.01 Å, which is averaged out in the structure that is given."]}, "run_times": {"relaxation_and_ground_state": ["The learned potential PET-OMat, first guess at the structure, which DFT may not use (7 atoms): 6 s on 4 vCPUs (AMD EPYC).", "Our DFT code, r²SCAN single point, 10 runs (7 atoms): from 12 s (72 k-points, spin-polarised) to 40 s (288 k-points, spin-polarised, light settings) on 4 vCPUs (Intel Xeon), summing to 4.4 min.", "Our DFT code, r²SCAN single point, 17 runs (spin-polarised): from 10 s (14 atoms, 120 k-points, light settings) to 46 s (14 atoms, 420 k-points) on 16 vCPUs (Intel Xeon), summing to 7.1 min.", "Our DFT code, r²SCAN relaxation, 7 runs (spin-polarised): from 21 s (7 atoms, 360 k-points, 7 steps) to 72 s (7 atoms, 288 k-points, 7 steps) on 16 vCPUs (Intel Xeon), summing to 5.2 min.", "Our DFT code, r²SCAN single point (14 atoms, 144 k-points, spin-polarised, light settings): 58 s on 16 vCPUs (Intel Xeon).", "Our DFT code, r²SCAN single point with band energies (14 atoms, 420 k-points, bands at 482 k-points, spin-polarised): 77 s on 16 vCPUs (Intel Xeon).", "Our DFT code, r²SCAN single point with density of states (14 atoms, 100 k-points, 800-point k-mesh for the density of states, spin-polarised): 54 s on 16 vCPUs (Intel Xeon).", "Our DFT code, r²SCAN+SOC single point with density of states (14 atoms, 100 k-points, 800-point k-mesh for the density of states): 5.9 min on 16 vCPUs (Intel Xeon).", "Together these used 6.0 vCPU-hours."]}}